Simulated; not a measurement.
{"formula": "PbBi2Fe2TiO9", "space_group": "Cmm2", "property": "magnetic ground state among collinear orders", "method": {"name": "r²SCAN+U (U = 2.5 eV on Fe and 1.4 eV on Ti)", "program": "dft", "known_error": "On oxides and halides with a U in our tests, it told rightly whether a magnet has a net moment or is an antiferromagnet in 158 of 184, missed measured ordered moments by 0.3 μB on average, and gave an order to 10 of 11 that really have none. Its competing phases and elements may have used any of our builds. Put on one zero, their energies agreed within 0.13 meV per atom in nine of ten, but about one magnetic run in fifty ended in another state."}, "notes": ["The moments are spins alone, and a site's is that within a sphere whose radius is about 0.4 of its atom's shortest bond.", "A label such as O3 counts that element's sites, in the structure's order.", "The values with spin–orbit coupling rest on a further run, with no atom moved and the spins started along c. All the others leave it out.", "In our tests on oxides, the gap in r²SCAN with a U missed measured ones by 0.5 eV on average, and was about as often too wide as too narrow.", "With spin–orbit coupling a gap in r²SCAN+U is usually too narrow, so it needn't be nearer the real one than the gap without."], "caution": "Some of these results are doubtful; see the notes after them.", "structure": {"cell": {"a": 5.34, "b": 15.962, "c": 4.717}, "sites": [["Pb", "2a", 0, 0, 0], ["Bi", "4e", 0, 0.3265, 0.0266], ["Fe", "4e", 0, 0.1648, 0.4568], ["Ti", "2b", 0, 0.5, 0.4454], ["O", "2b", 0, 0.5, 0.8147], ["O", "4c", 0.25, 0.25, 0.3117], ["O", "4e", 0, 0.1806, 0.8424], ["O", "8f", 0.2439, 0.4157, 0.3226]], "relaxed_in": "r²SCAN+U (U = 2.5 eV on Fe and 1.4 eV on Ti)", "starting_structure": "a calculated one from the Alexandria database"}, "values": {"magnetic_order": "antiferromagnetic", "kind_of_order_is_decided_in_this_method": true, "net_moment_μB_per_formula_unit": 0.0, "site_moments_μB": {"Fe": [3.76, -3.76], "O3": [0.22, -0.22], "O4": [0.09, -0.09]}, "with_spin_orbit": {"sizes_of_spin_moments_μB": {"Fe": 3.76, "O": {"from": 0.0, "to": 0.22}}}, "without_it_on_the_same_k_points": {"sizes_of_spin_moments_μB": {"Fe": 3.76, "O": {"from": 0.0, "to": 0.22}}}, "list_of_orders": [{"order": "the ground state's order (spins opposed in all of the Fe–Fe pairs at 3.83 Å, none at 4.73 Å and all at 5.24 Å)", "energy_meV_per_magnetic_atom": -64}, {"order": "spins opposed in all of the Fe–Fe pairs at 3.83 Å, none at 4.73 Å and none at 5.24 Å", "energy_meV_per_magnetic_atom": -63}, {"order": "spins opposed in all of the Fe–Fe pairs at 3.83 Å, all at 4.73 Å and all at 5.24 Å", "energy_meV_per_magnetic_atom": -60}, {"order": "spins opposed in all of the Fe–Fe pairs at 3.83 Å, all at 4.73 Å and none at 5.24 Å", "energy_meV_per_magnetic_atom": -60}, {"order": "parallel spins", "energy_meV_per_magnetic_atom": 0}]}, "ground_state": {"method": "r²SCAN+U", "program": "dft", "energy_above_hull_meV_per_atom": 17}, "notes_on_the_results": {"notes": ["By their coarse meshes of k-points, the list's energies can be several meV off.", "Spins are opposed in all of the Fe–Fe pairs at 3.81 Å and in none at 4.72 Å. The spins form alternating (010) layers, 2.7 to 5.3 Å apart. The pairs that O bridges at over 140° are Fe–O–Fe at 3.81 Å (140°), all opposed.", "This is the lowest state found from 13 collinear starts. The list's distances and energies, per Fe, are from rougher runs with fewer k-points, on the structure relaxed from parallel spins. With the two compared states relaxed and with the full k-points, this state lies 67 meV per Fe below parallel spins. The list leaves out further states, from −40 up."]}}